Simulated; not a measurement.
{"formula": "CsHgBr2", "space_group": "I-42m", "property": "band gap", "method": {"name": "HSE06, without phonons or spin–orbit coupling, but for the values that name the coupling", "program": "dft", "known_error": "In our tests on 150 semiconductors to which it gave 1 to 4 eV, HSE06 missed the measured gap by 0.3 eV on average, and was up to about 1 eV too narrow in ionic ones."}, "notes": ["The change that spin–orbit coupling makes to the gap is from HSE06 made self-consistent with it.", "Coordinates of k are in the reciprocal axes of the conventional cell."], "structure": {"cell": {"a": 7.892, "c": 9.617}, "sites": [["Cs", "4c", 0, 0.5, 0], ["Hg", "4e", 0, 0, 0.1372], ["Br", "8i", 0.2132, 0.2132, 0.2739]], "relaxed_in": "r²SCAN+rVV10", "starting_structure": "a calculated one from the Alexandria database"}, "values": {"band_gap_eV": 1.27, "gap_type": "direct", "valence_top_at": "zone-boundary point k = (0, 0, 1)", "conduction_bottom_at": "zone-boundary point k = (0, 0, 1)", "least_direct_gap_eV": 1.27, "band_gap_with_spin_orbit_eV": 1.28, "least_direct_gap_with_spin_orbit_eV": 1.28}, "ground_state": {"method": "r²SCAN+rVV10", "program": "dft", "energy_above_hull_meV_per_atom": 36, "band_gap_eV": 0.89, "band_gap_with_spin_orbit_eV": 0.9, "magnetic_order": "none"}, "notes_on_the_results": {"notes": ["The remaining notes are on the crystal's structure and ground state.", "The crystal's relaxation began in space group Cm with 8 atoms in the primitive cell, and ended within 0.03 Å of the higher symmetry of space group I-42m."]}, "run_times": {"this_property": ["HSE06 single point with band energies (8 atoms, 60 k-points, bands at 3 k-points): 45 s on 16 vCPUs (Intel Xeon).", "HSE06 single point (8 atoms, 16 k-points): 12 s on 16 vCPUs (Intel Xeon).", "HSE06+SOC single point (8 atoms, 16 k-points): 44 s on 16 vCPUs (Intel Xeon).", "Together these used 27 vCPU-minutes."]}}